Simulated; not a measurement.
{"formula": "ScPO4", "space_group": "I4_1/amd", "property": "point defect", "of": {"defect": "interstitial H"}, "method": {"name": "r²SCAN supercell at one k-point, searched from several starting structures in PBEsol, corrected for its size, and set against HSE06's band edges", "program": "VASP 6.6.1, with our DFT code for the band edges and the permittivity, and pydefect 0.10.1 for the correction", "known_error": "Hydrogen's levels were 0.07 eV from measured ones on average in eight semiconductors, though in wide gaps it came out deep where a shallow state is also seen; formation energies were 0.5 eV off for Schottky and Frenkel pairs, nearly all in halides, and a like calculation of neutral oxygen vacancies was 0.8 eV off."}, "notes": ["Charges from +1 to −1 were calculated, in a supercell of 96 atoms whose images lie 11.0 Å apart. There, at one mean-value k-point, away from Γ, VASP relaxed ten defect structures with PBEsol, and then, with r²SCAN, the best at each charge that the defect held. A relaxation stops, often at its first step in the second functional, once it is predicted to gain under 4 meV more in the first or 8 meV in the second, and that gain is counted. One that runs out of steps may have up to 50 meV left. The size correction (after Kumagai and Oba) uses a static permittivity of 10.2 to 12.7 by axis.", "Only its likeliest places were calculated, so a lower one may have been missed. Only the nearest neighbours are listed, so longer bonds may be left out. HSE06 often makes so wide a gap too narrow, by a few tenths of an eV or, in the widest, by over 2 eV, so levels may lie further from one edge or both than is given, and one just inside the true gap may be missed. The edges' error also passes into the formation energies of charged states, and of those with a shallow or localised carrier.", "The remaining notes are on the crystal's structure and ground state.", "The gap in r²SCAN is typically 20 to 30% too narrow, by our tests."], "caution": "Some of these results are doubtful; see the notes after them.", "structure": {"origin_choice": 2, "cell": {"a": 6.591, "c": 5.793}, "sites": [["Sc", "4a", 0, 0.75, 0.125], ["P", "4b", 0, 0.25, 0.375], ["O", "16h", 0, 0.0698, 0.2065]], "relaxed_in": "r²SCAN", "starting_structure": "a measured one from the Crystallography Open Database"}, "values": {"host_band_gap_eV": 6.7, "stable_charges": [1, -1], "transition_levels": [{"charges": "+1/-1", "above_valence_band_eV": 4.81, "below_conduction_band_eV": 1.89}], "formation_energy_with_fermi_level_at_valence_band_top_eV": {"+1": -1.71, "-1": 7.9}, "formation_energy_with_fermi_level_in_mid_gap_eV": 1.63, "growth_for_these_energies": {"favours_the_defect": "most", "chemical_potentials_from_elements_at_0_K_eV": {"H": -0.71}, "in_equilibrium_with": ["H₂ gas at 1000 K and 1 bar"]}}, "ground_state": {"method": "r²SCAN", "program": "our DFT code", "energy_above_hull_meV_per_atom": 0, "magnetic_order": "none"}, "notes_on_the_results": {"notes": ["Aligned by the mean electrostatic potential, HSE06's valence-band top lies 0.81 eV below r²SCAN's, and its conduction-band bottom 0.65 eV above r²SCAN's, whose gap is 5.24 eV with the supercell's settings. Unless it is said below, a deep level stays put while those edges move, so its depth changes by that edge's shift.", "The level (+1/−1) takes more than one electron at once (negative U), and there the charge 0 lies 0.68 eV higher with its electron self-trapped (and its self-interaction taken out).", "At a charge of +1, it has 1 O at 1.04 Å. At a charge of −1, it has 1 P at 1.38 Å.", "These further numbers aren't settled. The distortion that traps the electron costs 0.84 eV, so that its light would peak at 4.64 eV.", "With the Fermi level at the valence-band top, the formation energy is 3.77 eV at a charge of 0. By these runs that charge is never stable.", "H₂ is taken as no richer than at 1000 K and 1 bar, and all else is at 0 K. Steam and hydrogen's other gaseous compounds are counted only as solids at 0 K, so in a crystal that hydrogen reduces easily the true formation energy is higher. With the Fermi level less than 1.71 eV above the valence-band top its energy is below zero, so it would form until it had pushed the Fermi level back."]}, "run_times": {"this_property": ["Our DFT code, r²SCAN single point (12 atoms, 72 k-points): 6 s on 4 vCPUs (Intel Xeon Platinum 8375C).", "Our DFT code, HSE06 single point with band energies (12 atoms, 45 k-points, bands at 3 k-points): 20 s on 16 vCPUs (AMD EPYC).", "Our DFT code, r²SCAN single point with band energies (12 atoms, 192 k-points, bands at 4 k-points): 6 s on 4 vCPUs (AMD EPYC).", "Our DFT code, r²SCAN DFPT Γ-point phonons, permittivity and Born charges with their ground state (12 atoms, 72 k-points, further k-points of its own for the field's response): 12 s on 16 vCPUs (Intel Xeon).", "pydefect, finite-size charge corrections, 18 runs: 2 to 4 s each on 4 vCPUs (AMD EPYC), summing to 62 s.", "Its runs, timed or not, include those on the perfect crystal, and any on an element, but not those behind its hull of competing phases."]}}